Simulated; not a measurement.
{"step": "SiCH3* → CH3* + Si*", "face": "Mo₃Si(110)", "about": "Part of a network of reactions for the thermal atomic layer deposition of Mo3Si on itself. The slab was cut from the crystal at rev-vdW-DF2's lattice (a = 4.891 Å), and is 6.7 Å thick, with its lowest 44% of atoms held and Si outermost. In rev-vdW-DF2 it had the lowest surface energy of 15 endings of 5 low-index faces that aren't polar, each in its smallest cell, at chemical potentials midway between those of the film's equilibria with its two neighbouring solids. In rev-vdW-DF2's tests of this slab with Cl, CO and an adatom, a finer k-mesh than the energies' moved an energy of adsorption by up to 0.008 eV (0.5%), a wider cell (where the site was the same) by 0.005 eV (0.3%), and more held layers by 0.05 eV (3.1%), where the percentages are of those energies' mean size.", "method": "Plane-wave PAW DFT in our DFT code. rev-vdW-DF2 made the structures and vibrations, from starts that learned potentials proposed, and r²SCAN+rVV10, optB88-vdW and RPBE are single points on those structures. optB88-vdW is close kin to rev-vdW-DF2, so their agreement shows little, and RPBE has no dispersion, so it binds large fragments too weakly. A star marks what is adsorbed. Each fragment is alone in its cell on a clean face, where a film that grows is crowded and rough. Energies are electronic, with no zero-point energy unless they say so. The slab is Mo48Si24, with its lowest 32 atoms held, in a cell of 1.35 nm² by 22.5 Å, with a dipole correction. Its k-mesh is 2×2 shifted for structures and 3×3 shifted for energies, which are extrapolated from a Gaussian smearing of 0.2 eV. Each energy had a search for lower electronic states. rev-vdW-DF2's also tested for a magnet, and the other methods have spin only where it found one. Wavenumbers are with the slab held still, so by the reduced mass the stretch of a bond to one of its atoms is too low, by up to about half where that atom is much the lighter. Reactants and products are each at their lowest found, and apart, from runs that aren't among those timed here. Atoms count as bonded within 1.22 times the sum of their covalent radii plus 0.1 Å, and hollows of different stacking aren't told apart.", "search": "The learned potential PET-MAD began 18 scans and 40 guesses with the bonds half made, and refined the lowest, which it also tried at 24 other places. Another learned potential climbed from 32 copies of the lowest tops. DFT tried 3 of the lowest paths, and a lower one may exist. Moves between sites and conformers are taken to be faster than the step. One calculator jumped between all these structures, which is the likely cause of any warning on its trajectory's energy.", "known_errors": ["Against 15 barriers of small molecules on Ru, Rh, Ir and NiAl, derived from measurements (three are those of functionals that match molecular beams, one of them RPBE), the mean absolute error was 0.41 eV (46% of the mean size) in rev-vdW-DF2, 0.50 (55%) in r²SCAN+rVV10, 0.35 (39%) in optB88-vdW and 0.16 (18%) in RPBE. On average rev-vdW-DF2 put the 7 from the gas 0.56 eV (77%) too low, the 5 splittings on the surface 0.29 eV (31%) too low and the 3 recombinations 0.28 eV (22%) too high. In rev-vdW-DF2, 29 differences between them of over 0.2 eV (0.87 on average) were 58% off, and 86% had the right sign. So rev-vdW-DF2 missed our pass mark (0.2 eV and 25%, with differences under 50% off and 85% right in sign). RPBE met it. Trends between faces are barely tested. No measured case had a halogen, a precursor or a large ligand, or was on Mo or a silicide.", "A random 162 steps were searched again on PET-MAD alone, about three times as hard and from another seed. In rev-vdW-DF2 its top was over 0.1 eV lower (about 14% of a typical barrier) in 24, and that much higher in 11. Only 10 of the lower ones were converged saddles that lead to the products, and those were at most 0.5 eV lower.", "As a test of the program alone, VASP made r²SCAN+rVV10 single points on the same structures for 1099 steps of smaller fragments without spin. Its barriers differed from our DFT code's by a mean 0.004 eV (0.6% of their mean size), and by at most 0.03."], "outcome": "The top is a saddle that was converged on DFT's forces, with a negative curvature along its mode. DFT relaxations from its two sides gave the structures before and after it. Those could stop at 0.05 eV/Å, so either may be a shelf and no true minimum.", "top_above_the_reactants_eV": {"rev-vdW-DF2": 1.04, "r²SCAN+rVV10": 1.16, "optB88-vdW": 1.1, "RPBE": 1.19, "range": "0.15 eV, 13% of their mean size (0.12 eV without RPBE)"}, "reaction_energy_eV": {"rev-vdW-DF2": 0.12, "r²SCAN+rVV10": 0.2, "optB88-vdW": 0.17, "RPBE": 0.26, "range": "0.14 eV, 75% of their mean size (0.08 eV without RPBE)", "signs": "agree"}, "rates": {"about": "By transition-state theory, at kT/h over the highest in free energy of the top and the two sides, with no tunnelling, diffusion or count of equivalent paths. Where two fragments meet, a constant is per site, and is to be multiplied by both coverages. The adsorbate's atoms vibrate harmonically on a rigid slab, with imaginary modes and those under 50 cm⁻¹ raised to that, which understates the entropy of what is loosely bound.", "°C": [200, 300, 400], "forward": {"rev-vdW-DF2_zero_point_change_to_the_top_eV": -0.05, "rev-vdW-DF2_prefactor_over_the_top_at_300_°C_per_s": "1.5e+12", "log10_rate_constant_per_s": {"rev-vdW-DF2": [1.6, 3.5, 4.8], "r²SCAN+rVV10": [0.3, 2.4, 3.8], "optB88-vdW": [1.0, 2.9, 4.3], "RPBE": [0.0, 2.2, 3.7], "range": [1.6, 1.3, 1.1], "range_without_RPBE": [1.3, 1.1, 1.0]}}, "backward": {"rev-vdW-DF2_zero_point_change_to_the_top_eV": -0.03, "rev-vdW-DF2_prefactor_over_the_top_at_300_°C_per_s": "8.9e+11", "log10_rate_constant_per_s": {"rev-vdW-DF2": [2.5, 4.2, 5.3], "r²SCAN+rVV10": [1.9, 3.7, 4.9], "optB88-vdW": [2.3, 4.0, 5.2], "RPBE": [2.4, 4.1, 5.3], "range": [0.6, 0.5, 0.4], "range_without_RPBE": [0.6, 0.5, 0.4]}}}, "in_rev-vdW-DF2": {"apart": {"SiCH3*": "Si to 2 Mo and 2 Si", "CH3*": "C to 1 Si", "Si*": "Si to 3 Mo and 1 Si"}, "along_the_path": {"before": {"eV_against_the_top_on_the_structures_mesh": -0.87, "parting_C1–Si5_Å": 1.89, "bonded": "Si to 3 Mo and 3 Si"}, "top": {"eV_against_the_top_on_the_structures_mesh": 0.0, "parting_C1–Si5_Å": 2.21, "bonded": "C to 1 Si; Si to 3 Mo and 2 Si"}, "after": {"eV_against_the_top_on_the_structures_mesh": -0.91, "parting_C1–Si5_Å": 3.41, "bonded": "C to 1 Si; Si to 3 Mo and 2 Si"}}, "at_the_top": {"bonds_to_the_slab_Å": {"C1–Si(s)": [2.29], "Si5–Si(s)": [2.45, 2.49], "Si5–Mo(s)": [2.54, 2.73, 3.13]}, "own_bonds_Å": {"C1–H2": 1.11, "C1–H3": 1.1, "C1–H4": 1.1, "C1–Si5": 2.21}, "bader_charge_e": -0.28, "bader_charges_e": {"C1": -0.6, "H2": 0.04, "H3": 0.04, "H4": 0.03, "Si5": 0.21}, "work_function_eV": {"clean": 4.7, "with_it": 4.53}, "d_band_centre_of_the_bonded_atoms_when_clean_eV": -0.36, "largest_move_of_a_slab_atom_Å": 0.15, "wavenumbers_cm-1": "265i 116 130 166 214 294 341 596 704 1172 1365 1378 2891 2955 3031", "structure_Å": "C1 0.00 0.00 2.13; H2 0.73 -0.82 2.04; H3 0.62 0.89 2.32; H4 -0.64 -0.23 2.99; Si5 -1.45 1.22 0.99; Si(s) -0.54 -0.92 0.10; Mo(s) -2.54 2.63 -1.58; Mo(s) -0.53 1.21 -1.58; Mo(s) -2.98 -0.09 -0.56; Si(s) -0.52 3.31 0.12"}}, "run_times": ["a search for a fragment's poses with the learned potential PET-MAD (77 atoms): 124 s on 16 vCPUs (AMD EPYC).", "a search for a step's saddles with the learned potential PET-MAD (77 atoms): 1,161 s on 16 vCPUs (AMD EPYC).", "rev-vdW-DF2 search for a saddle and its ends in our DFT code, with the learned potential PET-MAD choosing the steps (77 atoms): 1,130 s on 16 vCPUs (AMD EPYC).", "rev-vdW-DF2 relaxation of a slab in our DFT code (72 atoms): 31 s on 16 vCPUs (AMD EPYC).", "rev-vdW-DF2 single point on a slab in our DFT code, with a search for lower electronic states, 3 runs (72 to 77 atoms): 19 to 504 s each on 16 vCPUs (AMD EPYC).", "r²SCAN+rVV10 single point on a slab in our DFT code, with a search for lower electronic states, 2 runs (72 to 77 atoms): 95 to 196 s each on 16 vCPUs (AMD EPYC).", "optB88-vdW single point on a slab in our DFT code, with a search for lower electronic states, 2 runs (72 to 77 atoms): 30 to 67 s each on 16 vCPUs (AMD EPYC).", "RPBE single point on a slab in our DFT code, with a search for lower electronic states, 2 runs (72 to 77 atoms): 39 to 58 s each on 16 vCPUs (AMD EPYC).", "searches for saddles and their ends with a learned potential, and not DFT (77 atoms): 34 s on one shared H100.", "rev-vdW-DF2 force constants of an adsorbate by finite differences in our DFT code (77 atoms): 601 s on 16 vCPUs (AMD EPYC)."]}